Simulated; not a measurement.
{"formula": "KNiScF6", "space_group": "Imma", "property": "relaxed structure and formation energy", "method": {"name": "r²SCAN+U (U = 2.4 eV on Ni)", "program": "dft", "known_error": "On oxides and halides with a U in our tests, it missed measured formation enthalpies by 0.03 eV per atom and volumes by 1% on average. Its competing phases and elements may have used any of our builds. Put on one zero, their energies agreed within 0.13 meV per atom in nine of ten, but about one magnetic run in fifty ended in another state."}, "notes": ["A learned potential took the relaxation's first steps, and DFT finished it. No distortion of lower symmetry was looked for, except any that an order of spins or orbitals brings, so the crystal may be unstable against one.", "The hull is built from a list of measured and predicted phases of these elements, in the same method. Most of those were relaxed by a learned potential and then loosely by DFT, which in a few left the potential's cell as it was.", "The energies of the metals with a U, and of O₂, F₂ and Cl₂, each have a shift that is fitted to measured formation enthalpies.", "In our tests on fluorides of Cr and Co, the method favoured the metal's higher valence by about 0.2 eV per metal atom, which bears on the energy above the hull.", "A label such as F1 counts that element's sites, in the structure's order.", "The formation energy is relative to bcc K, Ni's fitted energy, hcp Sc (ferromagnetic in r²SCAN, unlike the real metal; the moments lower that metal by about 40 meV per Sc atom) and F₂'s fitted energy.", "Our list of phases has no other structure of this formula, so none was compared.", "In our tests on five chlorides and bromides, the gap in r²SCAN with a U was up to 1.5 eV too narrow. We have tested no fluoride, whose gap may be several eV too narrow.", "r²SCAN+U can choose the wrong magnetic order, or give one to a crystal that really has none."], "structure": {"cell": {"a": 7.273, "b": 7.599, "c": 10.586}, "sites": [["K", "4e", 0, 0.25, 0.5605], ["Ni", "4c", 0.25, 0.25, 0.25], ["Sc", "4a", 0, 0, 0], ["F", "4e", 0, 0.25, 0.3162], ["F", "4e", 0, 0.25, 0.9307], ["F", "16j", 0.203, 0.0611, 0.1195]], "relaxed_in": "r²SCAN+U (U = 2.4 eV on Ni)", "before_relaxation": {"source": "a calculated one from the Alexandria database", "space_group": "Imma", "cell": {"a": 7.352, "b": 7.665, "c": 10.643}, "sites": [["K", "4e", 0, 0.25, 0.5691], ["Ni", "4c", 0.25, 0.25, 0.25], ["Sc", "4a", 0, 0, 0], ["F", "4e", 0, 0.25, 0.3189], ["F", "4e", 0, 0.25, 0.93], ["F", "16j", 0.202, 0.0589, 0.1206]]}}, "values": {"formation_energy_eV_per_atom": -3.332, "energy_above_hull_meV_per_atom": 61, "band_gap_eV": 4.93, "gap_is_direct": true, "least_direct_gap_eV": 4.93, "density_g_per_cm3": 2.91, "volume_Å3_per_atom": 16.25, "magnetic_order": "antiferromagnetic", "kind_of_order_is_decided_in_this_method": true, "net_moment_μB_per_formula_unit": 0.0, "dimensions_of_bonding": 3, "is_polar": false, "nearest_neighbours_Å": {"Ni–F": 1.95, "Sc–F": 2.0, "K–F": 2.59}, "neighbours": {"K": "9 F (1 at 2.59, 4 at 3.22 and 4 at 3.26 Å) [2 more F at 3.64 Å]", "Ni": "6 F (2 at 1.95 and 4 at 2.02 Å) [NiF₆ octahedron, angles 85 to 95°]", "Sc": "6 F (4 at 2.00 and 2 at 2.04 Å) [ScF₆ octahedron, angles 85 to 95°]", "F1": "2 Ni at 1.95 Å (138° apart) and 1 K at 2.59 Å", "F2": "2 Sc at 2.04 Å (138° apart)", "F3": "1 Sc at 2.00 Å, 1 Ni at 2.02 Å (Sc–F–Ni 136°) and 2 K at 3.22 and 3.26 Å"}, "shortest_distances_of_other_pairs_Å": {"Ni–Ni": 3.64, "Ni–Sc": 3.73, "K–Ni": 3.76, "Sc–Sc": 3.8}, "lowest_mixture_of_other_formulas": [{"formula": "KSc2F7", "space_group": "Cmmm", "share_of_atoms": 0.556, "formation_energy_eV_per_atom": -4.077, "structure_is_from": "the Materials Project"}, {"formula": "KNiF3", "space_group": "Pm-3m", "share_of_atoms": 0.278, "formation_energy_eV_per_atom": -2.675, "structure_is_from": "the Materials Project"}, {"formula": "NiF2", "space_group": "P4_2/mnm", "share_of_atoms": 0.167, "formation_energy_eV_per_atom": -2.309, "structure_is_from": "the Materials Project"}], "energy_above_that_mixture_meV_per_atom": 61}, "notes_on_the_results": {"notes": ["Through its 6 F, Ni shares corners with 2 Ni (Ni–F–Ni 138°) and 4 Sc. Through its 6 F, Sc shares corners with 4 Ni and 2 Sc (Sc–F–Sc 138°). That count leaves out K.", "Occupations of the d shells' natural orbitals, out of 1 for each spin, with U = 2.4 eV on Ni: Ni, majority 1.00 × 4, 0.99 and minority 1.00 × 3, 0.11, 0.09.", "The band gap is direct, at Γ. The conduction bands are as low at the zone-boundary point k = (0.5, 0, 0.5), to within 0.01 eV. Here k is in the reciprocal axes of the conventional cell."]}, "run_times": {"relaxation_and_ground_state": ["The learned potential PET-OMat, first guess at the structure, which DFT may not use (18 atoms): 7 s on 4 vCPUs (Intel Xeon).", "r²SCAN+U single point, 8 runs: from 13 s (18 atoms, 3×3×3 k-mesh, light settings) to 76 s (36 atoms, 16 k-points, spin-polarised, light settings) on 4 vCPUs (Intel Xeon), summing to 5.0 min.", "r²SCAN+U single point, 5 runs (spin-polarised): from 13 s to 22 s (both of those: 18 atoms, 5×5×5 k-mesh) on 16 vCPUs (Intel Xeon), summing to 90 s.", "r²SCAN+U relaxation (18 atoms, 45 k-points, spin-polarised, 5 steps): 25 s on 16 vCPUs (Intel Xeon).", "r²SCAN+U single point with band energies, 2 runs (18 atoms, 5×5×5 k-mesh, spin-polarised): 26 s (bands at 26 k-points) and 33 s (bands at 79 k-points) on 16 vCPUs (Intel Xeon).", "Together these used 67 vCPU-minutes."]}}